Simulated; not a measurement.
{"formula": "UAl", "space_group": "Pmma", "property": "plasma frequency and Fermi velocity", "method": {"name": "r²SCAN", "program": "The DFT code and BoltzTraP2 26.3.1", "known_error": "In our tests on 28 metals, its plasma frequencies missed the measured ones by 13% in the median and were mostly too high, most of all in the magnets Fe and FeSn, at 1.7 and 2.6 times the measured."}, "notes": ["BoltzTraP2 interpolated the bands from 1128 irreducible k-points. The sums over the Fermi surface are at 300 K, without spin–orbit coupling. The plasma frequency is Drude's, unscreened. All electrons are taken to have one mean free path λ, which isn't calculated. Correlations that make electrons heavier are left out.", "In reality an actinide's 5f bands are much changed by spin–orbit coupling and by correlation, which are left out, so these figures are only a rough guide wherever those bands reach the Fermi level.", "These are the figures of the magnetic order that is given, and can change much with that order.", "The remaining notes are on the crystal's structure and ground state.", "A partly filled 5f shell has several states in r²SCAN, and a calculation can end in one that is up to 0.1 eV per atom above the lowest, with another gap and another ranking of the magnetic orders. In our tests, r²SCAN's volumes for metals with moments on uranium ran from 4% too small to 7% too large.", "DFT can miss strong correlation in the 5f bands of uranium, so the real states at the Fermi level may be quite different."], "caution": "The crystal's structure or ground state is in some doubt; see the notes after the results.", "values": {"plasma_frequency_eV": 3.35, "rms_fermi_velocity_1e5_m_per_s": 2.66, "resistivity_times_mean_free_path_1e-16_ohm_m2": 12.8, "lowest_plasma_frequency_eV": 2.99, "highest_plasma_frequency_eV": 3.84, "resistivity_times_mean_free_path_along_best_axis_1e-16_ohm_m2": 10.4, "resistivity_times_mean_free_path_along_worst_axis_1e-16_ohm_m2": 14.7}, "structure": {"cell": {"a": 4.69, "b": 2.804, "c": 5.604}, "sites": [["U", "2e", 0.25, 0, 0.1077], ["Al", "2f", 0.25, 0.5, 0.6178]], "relaxed_in": "r²SCAN", "starting_structure": "a calculated one from the Alexandria database"}, "ground_state": {"method": "r²SCAN", "program": "dft", "energy_above_hull_meV_per_atom": 7, "magnetic_order": "antiferromagnetic"}, "notes_on_the_results": {"notes": ["The plasma frequency is 3.84 eV along b, 3.18 along a and 2.99 along c, with a root mean square of 3.35. On their own k-mesh, these sums have 1.12 states per eV and atom at the Fermi level.", "The resistivity times λ is 10.4 × 10⁻¹⁶ Ω m² along b, 14.2 along c and 14.7 along a, with a harmonic mean of 12.8.", "The remaining notes are on the crystal's structure and ground state.", "The ground state's moments on uranium are the spins alone, without the orbital moments that spin–orbit coupling brings. The real moments on uranium, and their order, may be quite different, and in many such metals they vanish.", "Only some starts reach its moments, and DFT often gives such a metal moments that the real one lacks, so this one's may not be real."]}, "run_times": {"this_property": ["r²SCAN single point with band energies, 5 runs (4 atoms, 2,720 k-points, spin-polarised): from 33 s (bands at 320 k-points) to 70 s (bands at 168 k-points) on 16 vCPUs (Intel Xeon), summing to 3.5 min.", "BoltzTraP2, band interpolation and Boltzmann transport, 3 runs (4 atoms, 12 bands): from 5 s (168 irreducible k-points) to 9 s (1,128 irreducible k-points) on 4 vCPUs (AMD EPYC), summing to 21 s.", "Together these used 57 vCPU-minutes."]}}